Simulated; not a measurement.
{"material": "Ge/Si₀.₄₆₈₇₅Ge₀.₅₃₁₂₅ on Ge(110)", "family": "junctions of silicon, germanium and tin", "design": {"substrate": "Ge", "face": "110", "first": "Ge", "second": "Si0.46875Ge0.53125"}, "junction": "Ge/Si₀.₄₆₈₇₅Ge₀.₅₃₁₂₅ on Ge(110)", "substrate": "Ge", "face": "110", "method": "VASP. Each layer is strained to the substrate's lattice and relaxed in r²SCAN+rVV10. Its band edges are HSE06's, plus the shift that spin–orbit coupling gives the valence edge in r²SCAN. A superlattice of the two, relaxed in r²SCAN, lines them up. An alloy's conduction edge is the centre of its lowest unfolded valley. Its valence edge comes from the centre of its cell's three top levels, split again by the standard three-band formula, with its parents' calculated splitting under this strain and the cell's own strength of spin–orbit coupling.", "check_against_measurements": {"summary": "Against 19 measured junctions on (001), the barrier for holes missed by 0.10 eV on average, which passed narrowly. Most were measured by only one laboratory each, 17 have pure silicon as one side, and only three differ in tin, by up to 10%. The four barriers for electrons all join silicon to alloys with at most 35% germanium, so those in germanium-rich or tin alloys are unchecked, as are junctions of germanium with its tin alloys, the (110) face and the gaps.", "properties": {"barrier for holes": {"bar": "met", "least_change_taken_as_resolved": "0.2 eV"}, "barrier for electrons": {"bar": "missed, with only four measured junctions against the six needed, though those were 0.05 eV off on average", "least_change_taken_as_resolved": "0.2 eV"}}}, "limits": "The atoms are at rest and the interfaces abrupt. Each layer is taken as coherent and uniform, whether or not it could be grown so. This method's gaps are mostly too small, by up to about 0.3 eV in cubic III–V compounds, 0.5 in cubic II–VI ones and 0.9 in ZnO, so it can close a narrow gap that is really open. Against the centre of the top levels in cells of 256 atoms, in r²SCAN without spin–orbit coupling, an alloy's valence edge was mostly within 0.04 eV, but up to 0.12 too low in alloys of very unlike anions, whose highest, partly localised level lay up to 0.18 above it. The small cell also mixes the valleys, so the conduction edge can lie 0.3 eV above the cell's lowest level, and is then uncertain by about 0.1.", "definition": "A barrier is the step in energy that a carrier meets in passing from the first layer into the second, as the mean of the superlattice's two interfaces. For electrons it is the second layer's conduction edge less the first's, and for holes the first layer's valence edge less the second's.", "barriers_eV": {"HSE06": {"electrons": -0.117, "holes": 0.226}, "HSE06 with spin–orbit coupling": {"electrons": -0.117, "holes": 0.298}}, "alignment_as_calculated": "of type II, with electrons in the second layer and holes in the first, whose edges lie 0.60 eV apart, though its smaller barrier is near enough to zero for the method's error to change the type", "first_layer": {"material": "Ge", "cell": "four atoms", "unstrained_a_by_Vegards_law_A": 5.65, "mean_strain_in_plane_percent": 0.0, "strain_along_growth_axis_percent": -0.0, "mean_tensile_stress_in_plane_GPa": -0.1, "mean_bond_lengths_A": {"Ge–Ge": 2.447}, "band_gap_eV": {"HSE06": 0.812, "HSE06 with spin–orbit coupling": 0.716}, "HSE06_valleys_above_conduction_edge_eV": {"L": [-0.0, -0.0, 0.0, 0.0], "Γ": [0.09], "Δ": [0.24, 0.24, 0.24], "X": [0.44, 0.44, 0.44]}, "r2SCAN_splitting_of_top_two_valence_bands_eV": 0.0, "structure_before_relaxing": {"cell_A": [[3.995, 0.0, 0.0], [0.0, 5.65, 0.0], [0.0, 0.0, 3.995]], "symbols": ["Ge", "Ge", "Ge", "Ge"], "positions_A": [[0.0, 0.0, 0.999], [0.0, 1.412, 2.996], [1.998, 2.825, 2.996], [1.998, 4.238, 0.999]]}, "structure_after_relaxing": {"cell_A": [[3.995, 0.0, 0.0], [0.0, 5.65, 0.0], [0.0, 0.0, 3.995]], "symbols": ["Ge", "Ge", "Ge", "Ge"], "positions_A": [[0.0, 0.0, 0.999], [0.0, 1.412, 2.996], [1.998, 2.825, 2.996], [1.998, 4.238, 0.999]]}}, "second_layer": {"material": "Si0.46875Ge0.53125", "cell": "one special quasirandom structure of 32 atoms", "unstrained_a_by_Vegards_law_A": 5.548, "mean_strain_in_plane_percent": 1.84, "strain_along_growth_axis_percent": -0.94, "mean_tensile_stress_in_plane_GPa": 3.8, "mean_bond_lengths_A": {"Ge–Ge": 2.464, "Si–Ge": 2.421, "Si–Si": 2.384}, "band_gap_eV": {"HSE06": 0.92, "HSE06 with spin–orbit coupling": 0.897}, "HSE06_valleys_above_conduction_edge_eV": {"Δ": [0.0, 0.0, 0.04], "X": [0.14, 0.13, 0.06], "L": [0.1, 0.11, 0.38, 0.39], "Γ": [0.96]}, "splitting_of_top_two_valence_bands_from_its_parents_under_this_strain_eV": 0.186, "small_cells_own_highest_level_above_the_valence_edge_eV": 0.012, "structure_before_relaxing": {"cell_A": [[7.99, 0.0, 0.0], [0.0, 11.3, 0.0], [0.0, 0.0, 7.761]], "symbols": ["Ge", "Ge", "Ge", "Ge", "Ge", "Si", "Si", "Si", "Si", "Si", "Si", "Ge", "Si", "Ge", "Si", "Si", "Ge", "Si", "Ge", "Ge", "Ge", "Ge", "Ge", "Si", "Si", "Ge", "Ge", "Ge", "Si", "Si", "Ge", "Si"], "positions_A": [[0.0, 0.0, 0.97], [0.0, 1.412, 2.91], [1.998, 2.825, 2.91], [1.998, 4.238, 0.97], [0.0, 0.0, 4.85], [0.0, 1.412, 6.791], [1.998, 2.825, 6.791], [1.998, 4.238, 4.85], [0.0, 5.65, 0.97], [0.0, 7.062, 2.91], [1.998, 8.475, 2.91], [1.998, 9.888, 0.97], [0.0, 5.65, 4.85], [0.0, 7.062, 6.791], [1.998, 8.475, 6.791], [1.998, 9.888, 4.85], [3.995, 0.0, 0.97], [3.995, 1.412, 2.91], [5.993, 2.825, 2.91], [5.993, 4.238, 0.97], [3.995, 0.0, 4.85], [3.995, 1.412, 6.791], [5.993, 2.825, 6.791], [5.993, 4.238, 4.85], [3.995, 5.65, 0.97], [3.995, 7.062, 2.91], [5.993, 8.475, 2.91], [5.993, 9.888, 0.97], [3.995, 5.65, 4.85], [3.995, 7.062, 6.791], [5.993, 8.475, 6.791], [5.993, 9.888, 4.85]]}, "structure_after_relaxing": {"cell_A": [[7.99, 0.0, 0.0], [0.0, 11.3, 0.0], [0.0, 0.0, 7.772]], "symbols": ["Ge", "Ge", "Ge", "Ge", "Ge", "Si", "Si", "Si", "Si", "Si", "Si", "Ge", "Si", "Ge", "Si", "Si", "Ge", "Si", "Ge", "Ge", "Ge", "Ge", "Ge", "Si", "Si", "Ge", "Ge", "Ge", "Si", "Si", "Ge", "Si"], "positions_A": [[0.014, 0.016, 0.936], [0.004, 1.428, 2.932], [2.029, 2.837, 2.946], [1.997, 4.268, 0.945], [0.012, -0.046, 4.892], [0.031, 1.448, 6.781], [1.968, 2.84, 6.769], [1.997, 4.266, 4.882], [0.013, 5.675, 0.996], [0.032, 7.043, 2.931], [1.969, 8.442, 2.945], [1.998, 9.841, 0.972], [0.011, 5.62, 4.834], [0.027, 7.051, 6.786], [2.026, 8.443, 6.771], [1.998, 9.839, 4.858], [3.982, 0.016, 0.997], [3.99, 1.425, 2.932], [5.96, 2.84, 2.946], [5.992, 4.305, 0.971], [3.984, -0.046, 4.831], [3.964, 1.451, 6.782], [6.025, 2.84, 6.77], [5.992, 4.298, 4.859], [3.982, 5.675, 0.94], [3.964, 7.044, 2.931], [6.025, 8.444, 2.946], [5.993, 9.895, 0.967], [3.983, 5.62, 4.891], [3.967, 7.049, 6.785], [5.961, 8.443, 6.77], [5.993, 9.888, 4.862]]}}, "superlattice_before_relaxing": {"cell_A": [[7.99, 0.0, 0.0], [0.0, 11.3, 0.0], [0.0, 0.0, 31.525]], "symbols": ["Ge", "Ge", "Ge", "Ge", "Ge", "Ge", "Ge", "Ge", "Ge", "Ge", "Ge", "Ge", "Ge", "Ge", "Ge", "Ge", "Ge", "Ge", "Ge", "Ge", "Ge", "Ge", "Ge", "Ge", "Ge", "Ge", "Ge", "Ge", "Ge", "Ge", "Ge", "Ge", "Ge", "Ge", "Ge", "Ge", "Ge", "Ge", "Ge", "Ge", "Ge", "Ge", "Ge", "Ge", "Ge", "Ge", "Ge", "Ge", "Ge", "Ge", "Ge", "Ge", "Ge", "Ge", "Ge", "Ge", "Ge", "Ge", "Ge", "Ge", "Ge", "Ge", "Ge", "Ge", "Ge", "Ge", "Ge", "Ge", "Ge", "Si", "Si", "Si", "Si", "Si", "Si", "Ge", "Si", "Ge", "Si", "Si", "Ge", "Si", "Ge", "Ge", "Ge", "Ge", "Ge", "Si", "Si", "Ge", "Ge", "Ge", "Si", "Si", "Ge", "Si", "Ge", "Ge", "Ge", "Ge", "Ge", "Si", "Si", "Si", "Si", "Si", "Si", "Ge", "Si", "Ge", "Si", "Si", "Ge", "Si", "Ge", "Ge", "Ge", "Ge", "Ge", "Si", "Si", "Ge", "Ge", "Ge", "Si", "Si", "Ge", "Si"], "positions_A": [[7.99, 0.0, 0.999], [7.99, 1.412, 2.996], [1.998, 2.825, 2.996], [1.998, 4.238, 0.999], [7.99, 0.0, 4.994], [7.99, 1.412, 6.992], [1.998, 2.825, 6.992], [1.998, 4.238, 4.994], [7.99, 0.0, 8.989], [7.99, 1.412, 10.987], [1.998, 2.825, 10.987], [1.998, 4.238, 8.989], [7.99, 0.0, 12.984], [7.99, 1.412, 14.982], [1.998, 2.825, 14.982], [1.998, 4.238, 12.984], [7.99, 5.65, 0.999], [7.99, 7.062, 2.996], [1.998, 8.475, 2.996], [1.998, 9.888, 0.999], [7.99, 5.65, 4.994], [7.99, 7.062, 6.992], [1.998, 8.475, 6.992], [1.998, 9.888, 4.994], [7.99, 5.65, 8.989], [7.99, 7.062, 10.987], [1.998, 8.475, 10.987], [1.998, 9.888, 8.989], [7.99, 5.65, 12.984], [7.99, 7.062, 14.982], [1.998, 8.475, 14.982], [1.998, 9.888, 12.984], [3.995, 0.0, 0.999], [3.995, 1.412, 2.996], [5.993, 2.825, 2.996], [5.993, 4.238, 0.999], [3.995, 0.0, 4.994], [3.995, 1.412, 6.992], [5.993, 2.825, 6.992], [5.993, 4.238, 4.994], [3.995, 0.0, 8.989], [3.995, 1.412, 10.987], [5.993, 2.825, 10.987], [5.993, 4.238, 8.989], [3.995, 0.0, 12.984], [3.995, 1.412, 14.982], [5.993, 2.825, 14.982], [5.993, 4.238, 12.984], [3.995, 5.65, 0.999], [3.995, 7.062, 2.996], [5.993, 8.475, 2.996], [5.993, 9.888, 0.999], [3.995, 5.65, 4.994], [3.995, 7.062, 6.992], [5.993, 8.475, 6.992], [5.993, 9.888, 4.994], [3.995, 5.65, 8.989], [3.995, 7.062, 10.987], [5.993, 8.475, 10.987], [5.993, 9.888, 8.989], [3.995, 5.65, 12.984], [3.995, 7.062, 14.982], [5.993, 8.475, 14.982], [5.993, 9.888, 12.984], [0.014, 0.016, 16.917], [0.004, 1.428, 18.913], [2.029, 2.837, 18.927], [1.997, 4.268, 16.925], [0.012, 11.254, 20.873], [0.031, 1.448, 22.762], [1.968, 2.84, 22.75], [1.997, 4.266, 20.863], [0.013, 5.675, 16.977], [0.032, 7.043, 18.912], [1.969, 8.442, 18.926], [1.998, 9.841, 16.952], [0.011, 5.62, 20.815], [0.027, 7.051, 22.766], [2.026, 8.443, 22.751], [1.998, 9.839, 20.838], [3.982, 0.016, 16.978], [3.99, 1.425, 18.913], [5.96, 2.84, 18.926], [5.992, 4.305, 16.952], [3.984, 11.254, 20.811], [3.964, 1.451, 22.762], [6.025, 2.84, 22.75], [5.992, 4.298, 20.839], [3.982, 5.675, 16.92], [3.964, 7.044, 18.912], [6.025, 8.444, 18.927], [5.993, 9.895, 16.948], [3.983, 5.62, 20.872], [3.967, 7.049, 22.766], [5.961, 8.443, 22.751], [5.993, 9.888, 20.843], [0.014, 0.016, 24.689], [0.004, 1.428, 26.685], [2.029, 2.837, 26.699], [1.997, 4.268, 24.697], [0.012, 11.254, 28.645], [0.031, 1.448, 30.534], [1.968, 2.84, 30.522], [1.997, 4.266, 28.635], [0.013, 5.675, 24.749], [0.032, 7.043, 26.684], [1.969, 8.442, 26.698], [1.998, 9.841, 24.724], [0.011, 5.62, 28.587], [0.027, 7.051, 30.538], [2.026, 8.443, 30.523], [1.998, 9.839, 28.611], [3.982, 0.016, 24.75], [3.99, 1.425, 26.685], [5.96, 2.84, 26.699], [5.992, 4.305, 24.724], [3.984, 11.254, 28.584], [3.964, 1.451, 30.535], [6.025, 2.84, 30.523], [5.992, 4.298, 28.612], [3.982, 5.675, 24.692], [3.964, 7.044, 26.684], [6.025, 8.444, 26.699], [5.993, 9.895, 24.72], [3.983, 5.62, 28.644], [3.967, 7.049, 30.538], [5.961, 8.443, 30.523], [5.993, 9.888, 28.615]]}, "superlattice_after_relaxing": {"cell_A": [[7.99, 0.0, 0.0], [0.0, 11.3, 0.0], [0.0, 0.0, 31.525]], "symbols": ["Ge", "Ge", "Ge", "Ge", "Ge", "Ge", "Ge", "Ge", "Ge", "Ge", "Ge", "Ge", "Ge", "Ge", "Ge", "Ge", "Ge", "Ge", "Ge", "Ge", "Ge", "Ge", "Ge", "Ge", "Ge", "Ge", "Ge", "Ge", "Ge", "Ge", "Ge", "Ge", "Ge", "Ge", "Ge", "Ge", "Ge", "Ge", "Ge", "Ge", "Ge", "Ge", "Ge", "Ge", "Ge", "Ge", "Ge", "Ge", "Ge", "Ge", "Ge", "Ge", "Ge", "Ge", "Ge", "Ge", "Ge", "Ge", "Ge", "Ge", "Ge", "Ge", "Ge", "Ge", "Ge", "Ge", "Ge", "Ge", "Ge", "Si", "Si", "Si", "Si", "Si", "Si", "Ge", "Si", "Ge", "Si", "Si", "Ge", "Si", "Ge", "Ge", "Ge", "Ge", "Ge", "Si", "Si", "Ge", "Ge", "Ge", "Si", "Si", "Ge", "Si", "Ge", "Ge", "Ge", "Ge", "Ge", "Si", "Si", "Si", "Si", "Si", "Si", "Ge", "Si", "Ge", "Si", "Si", "Ge", "Si", "Ge", "Ge", "Ge", "Ge", "Ge", "Si", "Si", "Ge", "Ge", "Ge", "Si", "Si", "Ge", "Si"], "positions_A": [[8.002, 0.019, 0.957], [7.993, 1.407, 2.978], [1.998, 2.826, 2.982], [1.996, 4.214, 0.965], [7.989, 0.001, 4.98], [7.99, 1.414, 6.978], [1.997, 2.829, 6.978], [1.997, 4.241, 4.978], [7.991, 0.001, 8.976], [7.99, 1.41, 10.975], [1.997, 2.825, 10.977], [1.997, 4.238, 8.98], [7.989, 0.004, 12.978], [7.992, 1.424, 14.972], [1.997, 2.846, 14.978], [1.997, 4.24, 12.972], [7.999, 5.652, 0.984], [7.992, 7.065, 2.982], [1.997, 8.482, 2.97], [1.999, 9.863, 0.942], [7.989, 5.654, 4.983], [7.99, 7.062, 6.986], [1.997, 8.476, 6.978], [1.998, 9.888, 4.976], [7.99, 5.653, 8.99], [7.99, 7.066, 10.992], [1.998, 8.48, 10.987], [1.997, 9.886, 8.981], [7.989, 5.653, 12.993], [7.99, 7.044, 15.015], [1.999, 8.467, 14.993], [1.998, 9.887, 12.993], [3.986, 0.005, 0.988], [3.992, 1.408, 2.992], [5.991, 2.827, 2.982], [5.992, 4.246, 0.987], [3.996, 0.001, 4.99], [3.994, 1.414, 6.986], [5.992, 2.828, 6.983], [5.993, 4.237, 4.982], [3.994, 0.001, 8.983], [3.995, 1.411, 10.983], [5.993, 2.824, 10.978], [5.993, 4.239, 8.982], [3.996, 0.006, 12.988], [3.993, 1.423, 14.985], [5.994, 2.846, 14.985], [5.993, 4.236, 12.975], [3.984, 5.663, 0.953], [3.993, 7.063, 2.968], [5.994, 8.483, 2.978], [5.994, 9.897, 0.978], [3.996, 5.654, 4.974], [3.995, 7.062, 6.979], [5.992, 8.475, 6.983], [5.992, 9.885, 4.984], [3.994, 5.653, 8.983], [3.995, 7.066, 10.985], [5.992, 8.48, 10.98], [5.992, 9.888, 8.98], [3.996, 5.652, 12.984], [3.995, 7.044, 15.001], [5.991, 8.467, 14.978], [5.992, 9.885, 12.982], [0.004, -0.003, 16.956], [0.002, 1.433, 18.929], [2.029, 2.837, 18.942], [1.999, 4.292, 16.961], [0.013, 11.252, 20.885], [0.032, 1.447, 22.774], [1.968, 2.838, 22.762], [1.997, 4.265, 20.879], [0.005, 5.674, 16.993], [0.03, 7.041, 18.926], [1.969, 8.434, 18.95], [1.997, 9.863, 17.007], [0.012, 5.617, 20.825], [0.028, 7.051, 22.772], [2.028, 8.441, 22.764], [1.998, 9.836, 20.855], [3.99, 0.011, 16.987], [3.993, 1.429, 18.918], [5.961, 2.839, 18.942], [5.992, 4.3, 16.966], [3.984, 11.252, 20.815], [3.964, 1.449, 22.768], [6.026, 2.838, 22.759], [5.992, 4.3, 20.852], [3.992, 5.662, 16.964], [3.965, 7.043, 18.938], [6.024, 8.435, 18.943], [5.992, 9.885, 16.967], [3.983, 5.616, 20.891], [3.967, 7.049, 22.778], [5.961, 8.442, 22.759], [5.994, 9.888, 20.852], [0.015, 0.015, 24.701], [0.004, 1.43, 26.697], [2.03, 2.839, 26.71], [1.997, 4.268, 24.707], [0.013, 11.249, 28.652], [0.03, 1.439, 30.544], [1.968, 2.823, 30.525], [1.997, 4.266, 28.648], [0.013, 5.673, 24.75], [0.033, 7.039, 26.68], [1.968, 8.436, 26.699], [1.998, 9.84, 24.733], [0.012, 5.617, 28.579], [0.028, 7.067, 30.506], [2.027, 8.447, 30.512], [1.998, 9.838, 28.603], [3.982, 0.015, 24.756], [3.99, 1.428, 26.69], [5.96, 2.842, 26.709], [5.992, 4.305, 24.732], [3.984, 11.248, 28.581], [3.966, 1.443, 30.532], [6.024, 2.822, 30.521], [5.992, 4.3, 28.623], [3.982, 5.673, 24.699], [3.964, 7.041, 26.686], [6.026, 8.438, 26.706], [5.994, 9.893, 24.73], [3.983, 5.619, 28.645], [3.967, 7.064, 30.519], [5.962, 8.448, 30.527], [5.994, 9.889, 28.619]]}, "run_times": ["r²SCAN+rVV10 relaxation of a strained layer in VASP, 2 runs (4 to 32 atoms): 65 to 935 s each on 16 vCPUs (Intel Xeon).", "r²SCAN and HSE06 levels of a strained layer in VASP, 2 runs (4 to 32 atoms): 246 to 2,110 s each on 16 vCPUs (Intel Xeon).", "r²SCAN levels of a strained layer, without and with spin–orbit coupling, in VASP, 2 runs (4 to 32 atoms): 62 to 827 s each on 16 vCPUs (Intel Xeon).", "r²SCAN relaxation of the superlattice in VASP (128 atoms): 1,283 s on 60 vCPUs (Intel Xeon)."]}